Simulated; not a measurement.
{"formula": "MoTeSe", "space_group": "P6_3mc", "property": "band gap under pressure", "method": {"name": "r²SCAN+rVV10, from cells of slightly less and more volume with the shape and atoms relaxed, at 0 K", "program": "dft", "known_error": "In our tests of r²SCAN on nine mostly stiff crystals without moments, the gap's dE/d ln V was on average 1.0 eV from the measured one and its dE/dP 7 meV per GPa, though a soft crystal's error per GPa can be many times that."}, "notes": ["Its molecules, chains or layers are only weakly bound to one another, so the modulus, and any slope per GPa, is rough.", "The slopes leave out spin–orbit coupling, which can change them.", "The remaining notes are on the crystal's structure and ground state.", "Without spin–orbit coupling, a narrow gap in r²SCAN+rVV10 of a compound of Sb, Te, Hg or Tl can be too wide as well as too narrow."], "caution": "Some of these results are doubtful; see the notes after them.", "values": {"gap_slope_with_pressure_meV_per_GPa": -77.6, "gap_slope_with_log_volume_eV": 2.94, "least_direct_gap_slope_with_log_volume_eV": -0.87, "hydrostatic_bulk_modulus_GPa": 37.9}, "structure": {"cell": {"a": 3.422, "c": 13.589}, "sites": [["Mo", "2b", "1/3", "2/3", 0], ["Te", "2b", "1/3", "2/3", 0.3635], ["Se", "2b", "1/3", "2/3", 0.6179]], "relaxed_in": "r²SCAN+rVV10", "starting_structure": "a calculated one from the Open Quantum Materials Database"}, "ground_state": {"method": "r²SCAN+rVV10", "program": "dft", "energy_above_hull_meV_per_atom": 24, "band_gap_eV": 0.8, "band_gap_with_spin_orbit_eV": 0.79, "magnetic_order": "none"}, "notes_on_the_results": {"notes": ["With 2% less and more volume (steps of 0.02 in ln V), and the shape and atoms relaxed, the pressure changes by +0.85 and −0.67 GPa, which is a bulk modulus of 37.9 GPa. Each 1% of volume changes a by 0.15% and c by 0.69%.", "The r²SCAN+rVV10 gap changes by −61 meV when squeezed and by +56 meV when stretched, so dE/d ln V is 2.94 eV and dE/dP is −77.6 meV per GPa.", "The least direct gap changes by +17 meV when squeezed and by −18 meV when stretched, so its dE/d ln V is −0.87 eV and its dE/dP is 23.0 meV per GPa.", "A slope of under 1 eV in the volume is within the method's error, so even its sign is unsure."]}, "run_times": {"this_property": ["r²SCAN+rVV10 relaxation in a fixed cell, 7 runs (6 atoms, 363 k-points): from 16 s (1 step) to 47 s (5 steps) on 4 vCPUs (Intel Xeon), summing to 3.7 min.", "r²SCAN+rVV10 single point with band energies, 3 runs (6 atoms, 243 k-points, bands at 47 k-points): 27 to 33 s each on 4 vCPUs (Intel Xeon), summing to 91 s.", "Together these used 21 vCPU-minutes."]}}